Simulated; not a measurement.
{"formula": "Rb2PaI4Cl2", "space_group": "C2/m", "property": "relaxed structure and formation energy", "method": {"name": "r²SCAN+rVV10", "program": "dft", "known_error": "On compounds of Pa to Cm in our tests, with or without rVV10, it missed over 50 measured formation enthalpies by 0.07 to 0.08 eV per atom and 147 volumes by 2.2% on average. Its competing phases and elements may have used any of our builds. Put on one zero, their energies agreed within 0.13 meV per atom in nine of ten, but about one magnetic run in fifty ended in another state."}, "notes": ["The values with spin–orbit coupling rest on a further run, with no atom moved and the spins started along c. All the others leave it out. With Pa to Cm we haven't tested the coupling's effect on the formation energy against measurement, and it can differ much between functionals and between programs.", "The hull is built from a list of measured and predicted phases of these elements, in the same method. Most of those were relaxed by a learned potential and then loosely by DFT, which in a few left the potential's cell as it was.", "In our tests the cohesive energies of Th to Cm missed by up to 1 eV per atom.", "The formation energy is relative to bcc Rb, tetragonal Pa, solid I₂ and Cl₂ molecules.", "Our list of phases has no other structure of this formula, so none was compared.", "Few compounds of Pa have been made, so a missing competing phase is likelier than usual.", "A partly filled 5f shell has several states in r²SCAN, and a calculation can end in one that is up to 0.1 eV per atom above the lowest, with another gap and another ranking of the magnetic orders.", "The moments on protactinium are the spins alone, without the orbital moment, which opposes the spin and is usually as large or larger. The real moments on protactinium, and their order, may be quite different, or they may vanish.", "Protactinium has no stable isotope, so this crystal is radioactive.", "With spin–orbit coupling a gap in r²SCAN+rVV10 is usually too narrow, so it needn't be nearer the real one than the gap without.", "r²SCAN+rVV10 can choose the wrong magnetic order, or give one to a crystal that really has none."], "caution": "Some of these results are doubtful; see the notes after them.", "values": {"formation_energy_eV_per_atom": -1.749, "energy_above_hull_meV_per_atom": 10, "cohesive_energy_eV_per_atom": 3.63, "band_gap_eV": 1.11, "gap_is_direct": true, "least_direct_gap_eV": 1.11, "density_g_per_cm3": 4.57, "volume_Å3_per_atom": 39.57, "magnetic_order": "ferromagnetic", "kind_of_order_is_decided_in_this_method": false, "net_moment_μB_per_formula_unit": 1.0, "formation_energy_with_spin_orbit_eV_per_atom": -1.739, "band_gap_with_spin_orbit_eV": 0.92, "dimensions_of_bonding": 3, "is_polar": false, "nearest_neighbours_Å": {"Pa–Cl": 2.6, "Pa–I": 3.05, "Rb–Cl": 3.36}, "neighbours": {"Rb": "1 Cl at 3.36 Å and 8 I at 3.84 to 3.98 Å", "Pa": "2 Cl at 2.60 Å (180° apart) and 4 I at 3.05 Å [PaCl₂I₄ octahedron]", "I": "1 Pa at 3.05 Å and 4 Rb at 3.84 to 3.98 Å", "Cl": "1 Pa at 2.60 Å and 1 Rb at 3.36 Å"}, "lowest_mixture_of_other_formulas": [{"formula": "Rb2PaI6", "space_group": "P2_1/c", "share_of_atoms": 0.667, "formation_energy_eV_per_atom": -1.455, "structure_is_by_analogy": true}, {"formula": "Rb2PaCl6", "space_group": "P6_3mc", "share_of_atoms": 0.333, "formation_energy_eV_per_atom": -2.368, "structure_is_by_analogy": true}], "energy_above_that_mixture_meV_per_atom": 10}, "structure": {"cell": {"a": 13.148, "b": 8.389, "c": 6.529, "beta": 98.53}, "sites": [["Rb", "4i", 0.3424, 0, 0.7094], ["Pa", "2a", 0, 0, 0], ["I", "8j", 0.1068, 0.26, 0.7851], ["Cl", "4i", 0.1526, 0, 0.3025]], "relaxed_in": "r²SCAN+rVV10", "before_relaxation": {"source": "a calculated one from the Alexandria database", "space_group": "C2/m", "cell": {"a": 13.607, "b": 8.607, "c": 6.888, "beta": 100.96}, "sites": [["Rb", "4i", 0.3343, 0, 0.721], ["Pa", "2a", 0, 0, 0], ["I", "8j", 0.0997, 0.2556, 0.7957], ["Cl", "4i", 0.1532, 0, 0.2934]]}}, "notes_on_the_results": {"notes": ["DFT reaches this structure both by itself and after a learned potential has taken the relaxation's first steps. No distortion of lower symmetry was looked for, except any that an order of spins or orbitals brings, so the crystal may be unstable against one.", "Another state ties with parallel spins, which are shown by convention.", "The lowest orders that were compared lie within 1 meV per magnetic atom of each other, so in this method the crystal would order only below about 10 K, if at all, unless other pairs of spins couple more strongly.", "The magnetic order is undecided, since the lowest states are too close to rank with confidence.", "The gap depends on the order: in r²SCAN+rVV10 and on the same k-points, another state, with opposed spins and no net moment, has a gap that is 0.06 eV wider.", "The band gap is direct, at the zone-boundary point k = (0.5, 0.5, 0). Both edges of the gap belong to the majority spin. The conduction bands are as low at the zone-boundary point k = (0.5, 0.5, −0.5), to within 0.01 eV. r²SCAN puts the filled 5f levels of protactinium too high and the empty ones too low, so the real gap may be much wider than r²SCAN's, as it was by 1.5 to 2 eV in our tests of three dioxides. Here k is in the reciprocal axes of the conventional cell."]}, "run_times": {"relaxation_and_ground_state": ["The learned potential PET-MAD, first guess at the structure, which DFT may not use (9 atoms): 15 s on 4 vCPUs (AMD EPYC).", "r²SCAN+rVV10 single point, 7 runs (9 atoms): from 18 s (30 k-points, light settings) to 48 s (30 k-points, spin-polarised) on 4 vCPUs (Intel Xeon), summing to 3.3 min.", "r²SCAN+rVV10 single point, 5 runs (18 atoms, spin-polarised, light settings): from 7 s (15 k-points) to 17 s (16 k-points) on 16 vCPUs (Intel Xeon), summing to 62 s.", "r²SCAN+rVV10 relaxation, 6 runs (spin-polarised): from 11 s (9 atoms, 24 k-points, 2 steps) to 47 s (18 atoms, 72 k-points, 2 steps) on 16 vCPUs (Intel Xeon), summing to 2.2 min.", "r²SCAN+rVV10 single point with band energies, 3 runs (9 atoms, spin-polarised): from 9 s (24 k-points, bands at 17 k-points) to 39 s (144 k-points, bands at 51 k-points) on 16 vCPUs, summing to 67 s.", "r²SCAN+rVV10+SOC single point with band energies, 2 runs (9 atoms, 24 k-points): 21 s (with a search for the band edges over many further k-points) and 29 s (bands at 17 k-points) on 16 vCPUs (Intel Xeon).", "Together these used 97 vCPU-minutes."]}}